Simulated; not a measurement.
{"formula": "Zn2(BO3)(OH)", "space_group": "P2_1", "property": "refractive index and optical absorption", "method": {"name": "r²SCAN by independent particles, moved to HSE06's gap, without excitons, local fields, phonons or spin–orbit coupling", "program": "dft", "known_error": "In our tests on 54 crystals with direct gaps over 1.2 eV, it missed the refractive index measured below the gap by 3% on average, while Abbe numbers were about a quarter too high, and absorption near the edge was often only half the measured."}, "notes": ["The remaining notes are on the crystal's structure and ground state.", "The gap in r²SCAN is typically 20 to 30% too narrow, by our tests."], "structure": {"cell": {"a": 5.668, "b": 4.922, "c": 6.808, "beta": 98.31}, "sites": [["Zn", "2a", 0.0572, 0, 0.1454], ["Zn", "2a", 0.4273, 0.5171, 0.6277], ["H", "2a", 0.0208, 0.6783, 0.5345], ["B", "2a", 0.3268, 0.5021, 0.2078], ["O", "2a", 0.0822, 0.5174, 0.6089], ["O", "2a", 0.1553, 0.6375, 0.0816], ["O", "2a", 0.3456, 0.2243, 0.1922], ["O", "2a", 0.4719, 0.6376, 0.3549]], "relaxed_in": "r²SCAN", "starting_structure": "a calculated one from the Open Quantum Materials Database"}, "values": {"refractive_index_at_long_wavelengths": 1.61, "electronic_permittivity": 2.59, "refractive_index_at_589_nm": 1.62, "refractive_index_at_589_nm_by_polarisation": {"at 41° from a": 1.57, "along b": 1.64, "at 49° from c": 1.65}, "birefringence_at_long_wavelengths": 0.079, "birefringence_at_589_nm": 0.082, "abbe_number": 56, "onset_of_direct_absorption_at_1_per_μm_eV": 5.42, "onset_above_band_gap_eV": 0.44, "onset_of_direct_absorption_at_10_per_μm_eV": 6.31, "direct_absorption_at_589_nm_per_μm": 0, "efficiency_of_an_ideal_solar_cell_0.5_μm_thick_by_direct_absorption_percent": 0.0}, "ground_state": {"method": "r²SCAN", "program": "dft", "energy_above_hull_meV_per_atom": 9, "magnetic_order": "none"}, "notes_on_the_results": {"notes": ["Every transition is moved up by 1.41 eV, which makes the least direct gap 5.17 eV, as in HSE06. The band gap in HSE06 is 4.98 eV, and without phonons nothing is absorbed between the two.", "The transition across r²SCAN's least direct gap, at Γ, is weak: its Kane energy 2|p|²/m is 0.14 eV, as a mean over polarisations. The first transition at that point whose mean Kane energy is 1 eV or more lies 0.24 eV higher.", "Some polarisation reaches 1 per μm at 5.37 eV, and at 5.89 eV all of them do, a spread of 0.52 eV. The first polarisation lies along b and the last at 34° from a, 90° apart.", "Up to 12 eV, the mean ε₂, smoothed, has a peak of 2.6 at 10.5 eV.", "The onsets share the error of HSE06's gap. In our tests on crystals other than halides to which it gave 4 to 6 eV, HSE06 missed 14 measured band gaps by 0.4 eV on average, nearly always too narrow, and 28 edges of absorption by as much, either way."]}, "run_times": {"this_property": ["HSE06 single point with band energies (16 atoms, 36 k-points, bands at 7 k-points): 26 s on 16 vCPUs (Intel Xeon).", "r²SCAN single point with independent-particle optics, 2 runs (16 atoms, 80 k-points): 28 s (1 k-point for the optics, 27 empty bands) and 4.9 min (44 empty bands) on 4 vCPUs (AMD EPYC).", "Together these used 29 vCPU-minutes."]}}